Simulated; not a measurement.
{"formula": "Rb2CuHgF6", "space_group": "I4/mmm", "property": "relaxed structure and formation energy", "method": {"name": "r²SCAN", "program": "dft", "known_error": "On oxides and halides in our tests, it missed measured formation enthalpies by 0.07 eV per atom and volumes by 1% on average. Its competing phases and elements may have used any of our builds. Put on one zero, their energies agreed within 0.13 meV per atom in nine of ten, but about one magnetic run in fifty ended in another state."}, "notes": ["A learned potential took the relaxation's first steps, and DFT finished it. No distortion of lower symmetry was looked for, except any that an order of spins or orbitals brings, so the crystal may be unstable against one.", "The values with spin–orbit coupling rest on a further run, with no atom moved and the spins started along c. All the others leave it out.", "The hull is built from a list of measured and predicted phases of these elements, in the same method. Most of those were relaxed by a learned potential and then loosely by DFT, which in a few left the potential's cell as it was.", "In our tests the cohesive energies of 22 transition metals missed by 0.4 eV per atom on average, and a compound carries its elements' errors in proportion.", "A label such as F1 counts that element's sites, in the structure's order.", "The formation energy is relative to bcc Rb, fcc Cu, solid Hg and F₂ molecules.", "Our list of phases has no other structure of this formula, so none was compared.", "r²SCAN can choose the wrong magnetic order, or give one to a crystal that really has none."], "caution": "Some of these results are doubtful; see the notes after them.", "values": {"formation_energy_eV_per_atom": -2.28, "energy_above_hull_meV_per_atom": 0, "cohesive_energy_eV_per_atom": 3.39, "band_gap_eV": 1.07, "gap_is_direct": false, "least_direct_gap_eV": 1.32, "density_g_per_cm3": 5.58, "volume_Å3_per_atom": 16.33, "magnetic_order": "ferromagnetic", "kind_of_order_is_decided_in_this_method": false, "net_moment_μB_per_formula_unit": 1.0, "formation_energy_with_spin_orbit_eV_per_atom": -2.275, "band_gap_with_spin_orbit_eV": 1.06, "dimensions_of_bonding": 3, "is_polar": false, "nearest_neighbours_Å": {"Cu–F": 1.91, "Hg–F": 2.12, "Rb–F": 3.04}, "neighbours": {"Rb": "12 F (4 at 3.04 and 8 at 3.09 Å) [RbF₁₂ cuboctahedron]", "Cu": "6 F (4 at 1.91 and 2 at 2.29 Å) [CuF₆ octahedron, uneven bonds]", "Hg": "6 F (2 at 2.12 and 4 at 2.40 Å, the nearest two 180° apart)", "F1": "1 Hg at 2.12 Å, 1 Cu at 2.29 Å (Hg–F–Cu 180°) and 4 Rb at 3.04 Å", "F2": "1 Cu at 1.91 Å, 1 Hg at 2.40 Å (Cu–F–Hg 180°) and 4 Rb at 3.09 Å"}, "shortest_distances_of_other_pairs_Å": {"Rb–Cu": 3.76, "Rb–Hg": 3.76}, "lowest_mixture_of_other_formulas": [{"formula": "RbCuF3", "space_group": "I4/mcm", "share_of_atoms": 0.5, "formation_energy_eV_per_atom": -2.38, "structure_is_from": "the Materials Project"}, {"formula": "RbHgF3", "space_group": "Pnma", "share_of_atoms": 0.5, "formation_energy_eV_per_atom": -2.174, "structure_is_by_analogy": true}], "energy_above_that_mixture_meV_per_atom": -3}, "structure": {"cell": {"a": 6.086, "c": 8.817}, "sites": [["Rb", "4d", 0, 0.5, 0.25], ["Cu", "2a", 0, 0, 0], ["Hg", "2b", 0, 0, 0.5], ["F", "4e", 0, 0, 0.2595], ["F", "8h", 0.2216, 0.2216, 0]], "relaxed_in": "r²SCAN", "before_relaxation": {"source": "a calculated one from the Open Quantum Materials Database", "space_group": "Fm-3m", "cell": {"a": 8.501}, "sites": [["Rb", "8c", 0.25, 0.25, 0.25], ["Cu", "4a", 0, 0, 0], ["Hg", "4b", 0.5, 0.5, 0.5], ["F", "24e", 0.2343, 0, 0]]}}, "notes_on_the_results": {"notes": ["Opposed spins lay about as low or lower in the rougher runs, and that order may not have been relaxed in the structure by which parallel spins then gained, so the kind of order isn't decided.", "The crystal's relaxation began in space group Fm-3m with 10 atoms in the primitive cell, and didn't keep that symmetry.", "Through its 6 F, Cu shares corners with 6 Hg. Through its 6 F, Hg shares corners with 6 Cu. That count leaves out Rb.", "The RbHgF₃ in the mixture lies 11 meV per atom below a measured form, which is in space group Pm-3m (COD 1527534).", "The gap depends on the magnetic order: on the k-points of the final runs in r²SCAN, an order with opposed spins at +0.8 meV per Cu has a gap about 0.3 eV wider than the given order's.", "The starting structure's symmetry leaves electrons in a partly filled degenerate level, so strains that split it were tried too, and led to this state.", "The band gap is indirect, from Γ to the zone-boundary point k = (0.5, 0.5, 0.5). Both edges of the gap belong to the minority spin. The least direct gap within one spin lies at the zone-boundary point k = (0.5, 0.5, 0.5). Here k is in the reciprocal axes of the conventional cell.", "Without a U, the gap in r²SCAN of a compound with moments on an open d shell can be several times too narrow."]}, "run_times": {"relaxation_and_ground_state": ["The learned potential PET-MAD, first guess at the structure, which DFT may not use (10 atoms): 16 s on 4 vCPUs (AMD EPYC).", "r²SCAN single point, 17 runs: from 7 s (10 atoms, 4×4×4 k-mesh, spin-polarised) to 45 s (20 atoms, 108 k-points, spin-polarised, light settings) on 4 vCPUs, summing to 5.3 min.", "r²SCAN single point, 3 runs (spin-polarised): from 5 s (20 atoms, 108 k-points, light settings) to 19 s (40 atoms, 64 k-points, light settings) on 16 vCPUs, summing to 31 s.", "r²SCAN relaxation, 3 runs (spin-polarised): from 8 s (10 atoms, 6×6×6 k-mesh, 5 steps) to 26 s (10 atoms, 6×6×6 k-mesh, 9 steps) on 16 vCPUs, summing to 49 s.", "r²SCAN single point with band energies (10 atoms, 6×6×6 k-mesh, bands at 60 k-points, spin-polarised): 7 s on 16 vCPUs (AMD EPYC).", "r²SCAN single point with band energies, 2 runs (10 atoms, spin-polarised): 17 s (75 k-points, bands at 14 k-points) and 30 s (6×6×6 k-mesh, bands at 17 k-points) on 4 vCPUs (Intel Xeon).", "r²SCAN+SOC single point with band energies (10 atoms, 75 k-points, bands at 14 k-points): 15 s on 16 vCPUs (Intel Xeon).", "Together these used 53 vCPU-minutes."]}}